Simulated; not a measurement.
{"formula": "C5H5CoN2S2", "space_group": "P2_1/c", "property": "electric field gradients and quadrupole couplings", "method": {"name": "r²SCAN+rVV10", "program": "dft", "known_error": "In our tests on 74 crystals, 83 quadrupole couplings of various elements lay typically 10% from the measured ones, and within 25% four times in five, though small ones can be far off."}, "notes": ["The gradients are for atoms at rest. Vzz is the tensor's principal value of largest size. A coupling is the size of eQVzz/h, for the isotope's tabulated quadrupole moment Q (Stone, IAEA, INDC(NDS)-0833, 2021). A site's number counts its element's sites in the structure's order.", "Our tests had no ²H, and no ¹⁴N in a molecule. Where water or a CH₃, NH₃ or NH₄ group turns, a measured coupling is an average, and can be far smaller."], "caution": "Some of these results are doubtful; see the notes after them.", "values": {"sites": {"Co": {"Vzz_1e21_V_per_m2": 11.7, "asymmetry": 0.94, "Vzz_axis": "at 48° to its shortest bond (to N)", "isotope": "59Co", "quadrupole_coupling_size_MHz": 119, "highest_NQR_line_MHz": 23.1}, "C1": {"Vzz_1e21_V_per_m2": 2.84, "asymmetry": 0.31}, "C2": {"Vzz_1e21_V_per_m2": 3.2, "asymmetry": 0.33}, "C3": {"Vzz_1e21_V_per_m2": 2.9, "asymmetry": 0.22}, "C4": {"Vzz_1e21_V_per_m2": 2.58, "asymmetry": 0.3}, "C5": {"Vzz_1e21_V_per_m2": 3.21, "asymmetry": 0.4}, "N1": {"Vzz_1e21_V_per_m2": -6.29, "asymmetry": 0.73, "isotope": "14N", "quadrupole_coupling_size_MHz": 3.11, "highest_NQR_line_MHz": 2.9}, "N2": {"Vzz_1e21_V_per_m2": -7.97, "asymmetry": 0.39, "isotope": "14N", "quadrupole_coupling_size_MHz": 3.94, "highest_NQR_line_MHz": 3.34}, "H1": {"Vzz_1e21_V_per_m2": 2.89, "asymmetry": 0.02, "isotope": "2H", "quadrupole_coupling_size_MHz": 0.2, "highest_NQR_line_MHz": 0.151}, "H2": {"Vzz_1e21_V_per_m2": 2.87, "asymmetry": 0.03, "isotope": "2H", "quadrupole_coupling_size_MHz": 0.198, "highest_NQR_line_MHz": 0.15}, "H3": {"Vzz_1e21_V_per_m2": 2.91, "asymmetry": 0.04, "isotope": "2H", "quadrupole_coupling_size_MHz": 0.201, "highest_NQR_line_MHz": 0.153}, "H4": {"Vzz_1e21_V_per_m2": 2.7, "asymmetry": 0.04, "isotope": "2H", "quadrupole_coupling_size_MHz": 0.187, "highest_NQR_line_MHz": 0.142}, "H5": {"Vzz_1e21_V_per_m2": 2.9, "asymmetry": 0.04, "isotope": "2H", "quadrupole_coupling_size_MHz": 0.201, "highest_NQR_line_MHz": 0.152}, "S1": {"Vzz_1e21_V_per_m2": 18.6, "asymmetry": 0.75, "isotope": "33S", "quadrupole_coupling_size_MHz": 31.3, "highest_NQR_line_MHz": 17.1}, "S2": {"Vzz_1e21_V_per_m2": 15.1, "asymmetry": 0.46, "isotope": "33S", "quadrupole_coupling_size_MHz": 25.4, "highest_NQR_line_MHz": 13.1}}}, "structure": {"cell": {"a": 5.741, "b": 17.442, "c": 7.171, "beta": 105.09}, "sites": [["Co", "4e", 0.1826, 0.1327, 0.1324], ["C", "4e", 0.1931, 0.1672, 0.4096], ["C", "4e", 0.2743, 0.0901, 0.4039], ["C", "4e", 0.341, 0.2149, 0.3292], ["C", "4e", 0.479, 0.0908, 0.3255], ["C", "4e", 0.4824, 0.6679, 0.2244], ["N", "4e", 0.053, 0.5823, 0.7733], ["N", "4e", 0.1002, 0.6737, 0.4977], ["H", "4e", 0.0371, 0.1854, 0.4555], ["H", "4e", 0.1888, 0.0396, 0.4429], ["H", "4e", 0.3173, 0.2241, 0.8042], ["H", "4e", 0.3509, 0.6864, 0.2992], ["H", "4e", 0.4225, 0.5413, 0.203], ["S", "4e", 0.1928, 0.0638, 0.9012], ["S", "4e", 0.2172, 0.6456, 0.7075]], "relaxed_in": "r²SCAN+rVV10", "starting_structure": "a measured one from the Crystallography Open Database"}, "ground_state": {"method": "r²SCAN+rVV10", "program": "dft", "energy_above_hull_meV_per_atom": 399, "magnetic_order": "none"}, "notes_on_the_results": {"notes": ["By Löwdin's projections, Co's d orbitals hold 7.68 electrons, and dxy + dx²−y² − (dxz + dyz)/2 − dz² is +0.62, with z along the axis of Vzz. These counts move charge from anions to cations, so they compare only between sites with like neighbours, and to about 0.03 electron. A positive imbalance makes Vzz more positive, but uneven p orbitals, which aren't counted, often outweigh it.", "Where the asymmetry is near 1, Vzz's sign and axis say little.", "The remaining notes are on the crystal's structure and ground state.", "In our tests on crystals of molecules, so narrow a gap in r²SCAN+rVV10 was typically 40 to 50% narrower than HSE06's."]}, "run_times": {"this_property": ["r²SCAN+rVV10 single point with electric field gradients (60 atoms, 72 k-points): 70 s on 16 vCPUs (Intel Xeon).", "r²SCAN+rVV10 single point (60 atoms, 72 k-points): 59 s on 16 vCPUs (Intel Xeon).", "Together these used 34 vCPU-minutes."]}}